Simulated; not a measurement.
{"formula": "C6H14Bi2I8N2O4S2", "space_group": "P2_1", "property": "refractive index and optical absorption", "method": {"name": "r²SCAN+rVV10 by independent particles, moved to HSE06's gap, without excitons, local fields, phonons or spin–orbit coupling", "program": "dft", "known_error": "In our tests on 54 crystals with direct gaps over 1.2 eV, it missed the refractive index measured below the gap by 3% on average, while Abbe numbers were about a quarter too high, and absorption near the edge was often only half the measured."}, "notes": ["Local fields would lower the index and the absorption most for light polarised perpendicular to its chains. If p, d or f levels of Bi and I form a band edge, spin–orbit coupling mixes them, which can brighten a weak or forbidden transition, though not one that parity forbids, and can shrink the spread between polarisations.", "The onsets share the error of HSE06's gap. In our tests on 56 compounds of Tl, Pb or Bi, HSE06 without spin–orbit coupling missed the measured gap by 0.5 eV on average, and was usually too wide.", "The remaining notes are on the crystal's structure and ground state.", "Without spin–orbit coupling, the gap in r²SCAN+rVV10 of a compound of Pb, Bi or Po can be far wider than the real one, as it is in PbTe and Bi₂Te₃.", "With spin–orbit coupling a gap in r²SCAN+rVV10 is usually too narrow, so it needn't be nearer the real one than the gap without."], "caution": "Some of these results are doubtful; see the notes after them.", "structure": {"cell": {"a": 12.246, "b": 7.697, "c": 15.203, "beta": 92.94}, "sites": [["N", "2a", 0.1036, 0.0015, 0.4083], ["N", "2a", 0.2081, 0.5902, 0.0105], ["H", "2a", 0.0578, 0.9282, 0.3632], ["H", "2a", 0.0703, 0.1239, 0.4093], ["H", "2a", 0.0966, 0.9486, 0.4701], ["H", "2a", 0.139, 0.5464, 0.0398], ["H", "2a", 0.1628, 0.2858, 0.2286], ["H", "2a", 0.2276, 0.5004, 0.9638], ["H", "2a", 0.1884, 0.7063, 0.9791], ["H", "2a", 0.2685, 0.0554, 0.4427], ["H", "2a", 0.2691, 0.7458, 0.4207], ["H", "2a", 0.3133, 0.8866, 0.0731], ["H", "2a", 0.3441, 0.8412, 0.3376], ["H", "2a", 0.3686, 0.7925, 0.1714], ["H", "2a", 0.3764, 0.5896, 0.0463], ["H", "2a", 0.3577, 0.3313, 0.2344], ["Bi", "2a", 0.2498, 0.0935, 0.8149], ["Bi", "2a", 0.2901, 0.591, 0.6573], ["C", "2a", 0.2205, 0.0075, 0.3848], ["C", "2a", 0.2361, 0.1364, 0.3112], ["C", "2a", 0.2623, 0.8275, 0.3619], ["C", "2a", 0.2853, 0.4615, 0.1437], ["C", "2a", 0.2994, 0.6076, 0.0784], ["C", "2a", 0.3005, 0.7856, 0.1223], ["O", "2a", 0.1468, 0.2155, 0.2828], ["O", "2a", 0.1985, 0.3812, 0.1437], ["O", "2a", 0.3278, 0.1597, 0.2853], ["O", "2a", 0.3703, 0.4371, 0.1965], ["S", "2a", 0.1742, 0.7032, 0.2854], ["S", "2a", 0.1723, 0.8437, 0.1705], ["I", "2a", 0.0803, 0.9776, 0.9392], ["I", "2a", 0.111, 0.4259, 0.7889], ["I", "2a", 0.125, 0.9065, 0.6453], ["I", "2a", 0.1586, 0.4414, 0.5001], ["I", "2a", 0.3815, 0.749, 0.8388], ["I", "2a", 0.391, 0.2274, 0.9635], ["I", "2a", 0.4183, 0.2516, 0.6853], ["I", "2a", 0.4556, 0.7623, 0.559]], "relaxed_in": "r²SCAN+rVV10", "starting_structure": "a measured one from the Crystallography Open Database"}, "values": {"refractive_index_at_long_wavelengths": 2.18, "electronic_permittivity": 4.77, "refractive_index_at_589_nm": 2.35, "refractive_index_at_589_nm_by_polarisation": {"at 19° from a": 2.32, "along b": 2.33, "at 22° from c": 2.39}, "birefringence_at_long_wavelengths": 0.042, "birefringence_at_589_nm": 0.061, "abbe_number": 8.6, "onset_of_direct_absorption_at_1_per_μm_eV": 3.16, "onset_above_band_gap_eV": 0.01, "onset_of_direct_absorption_at_10_per_μm_eV": 3.41, "direct_absorption_at_589_nm_per_μm": 0, "efficiency_of_an_ideal_solar_cell_0.5_μm_thick_by_direct_absorption_percent": 3.0}, "ground_state": {"method": "r²SCAN+rVV10", "program": "dft", "energy_above_hull_meV_per_atom": 96, "magnetic_order": "none"}, "notes_on_the_results": {"notes": ["Every transition is moved up by 0.42 eV, which makes the least direct gap 3.15 eV, as in HSE06. That is also its band gap.", "The transition across r²SCAN+rVV10's least direct gap, at Γ, is weak: its Kane energy 2|p|²/m is 0.96 eV, as a mean over polarisations. The first transition at that point whose mean Kane energy is 1 eV or more lies 0.20 eV higher.", "Some polarisation reaches 1 per μm at 3.15 eV, and at 3.27 eV all of them do, a spread of 0.12 eV. The first polarisation lies along b and the last at 15° from c, 90° apart.", "Up to 10 eV, the mean ε₂, smoothed by 0.1 eV, has peaks of 8.4 at 4.5 eV and 4.4 at 7.6 eV.", "Sunlight (AM1.5G) offers 1.2 mA/cm² above the band gap of 3.15 eV, of which a film 500 nm thick on a mirror, with no reflection at its front, absorbs 1.2. With only the radiative loss of a perfect absorber with that gap, a film's efficiency would be 3.0%.", "Spin–orbit coupling, which is left out, narrows the least direct gap by 1.07 eV, and may move the onsets by as much. The absorption at 589 nm could then be much stronger. The Abbe number would be lower, with the edge so near to blue light. A solar cell's efficiency could be far from this one.", "The remaining notes are on the crystal's structure and ground state.", "The ground state's band edges weren't searched for again with spin–orbit coupling, so its gap with that may be too wide."]}, "run_times": {"this_property": ["HSE06 single point with band energies (76 atoms, 4 k-points, bands at 6 k-points): 2.5 min on 32 vCPUs (Intel Xeon).", "r²SCAN+rVV10 single point with independent-particle optics (76 atoms, 12 k-points, 6-point k-mesh for the optics, 527 bands, k·p interpolation between the k-points): 1.7 min on 16 vCPUs (Intel Xeon).", "r²SCAN+rVV10 single point with independent-particle optics (76 atoms, 12 k-points, 1 k-point for the optics, 132 empty bands): 2.7 min on 16 vCPUs (Intel Xeon).", "Together these used 2.5 vCPU-hours."]}}